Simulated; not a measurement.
{"formula": "NbRhSb", "space_group": "F-43m", "property": "plasma frequency and Fermi velocity", "method": {"name": "r²SCAN", "program": "The DFT code and BoltzTraP2 26.3.1", "known_error": "In our tests on 28 metals, its plasma frequencies missed the measured ones by 13% in the median and were mostly too high, most of all in the magnets Fe and FeSn, at 1.7 and 2.6 times the measured."}, "notes": ["BoltzTraP2 interpolated the bands from 120 irreducible k-points. The sums over the Fermi surface are at 300 K, without spin–orbit coupling. The plasma frequency is Drude's, unscreened. All electrons are taken to have one mean free path λ, which isn't calculated. Correlations that make electrons heavier are left out.", "These are the figures of the magnetic order that is given, and can change much with that order.", "The remaining notes are on the crystal's structure and ground state.", "r²SCAN can give a metal moments that are too large, or that the real one lacks, and can choose the wrong order."], "caution": "The crystal's structure or ground state is in some doubt; see the notes after the results.", "structure": {"cell": {"a": 6.191}, "sites": [["Nb", "4a", 0, 0, 0], ["Rh", "4c", 0.25, 0.25, 0.25], ["Sb", "4b", 0.5, 0.5, 0.5]], "relaxed_in": "r²SCAN", "starting_structure": "a calculated one from the Materials Project"}, "values": {"plasma_frequency_eV": 2.67, "rms_fermi_velocity_1e5_m_per_s": 2.99, "resistivity_times_mean_free_path_1e-16_ohm_m2": 22.0, "spin_polarisation_of_current_percent": 98}, "ground_state": {"method": "r²SCAN", "program": "dft", "energy_above_hull_meV_per_atom": 160, "magnetic_order": "ferromagnetic"}, "notes_on_the_results": {"notes": ["The mean plasma frequency is 2.66 eV for the majority spin and 0.24 eV for the minority spin, which add in squares. In these sums the two spins have 0.57 and 0.03 states per eV and atom, with root-mean-square velocities of 3.06 and 1.20 × 10⁵ m/s. With one relaxation time, the current's spin polarisation is 98%, in favour of the majority spin.", "The remaining notes are on the crystal's structure and ground state.", "Learned potentials relaxed some other structures of this formula and put them higher, and DFT didn't calculate them, so one may still be lower."]}, "run_times": {"this_property": ["r²SCAN single point with band energies, 3 runs (3 atoms, 15×15×15 k-mesh, spin-polarised): from 17 s (bands at 56 k-points) to 28 s (bands at 320 k-points) on 4 vCPUs (AMD EPYC), summing to 63 s.", "BoltzTraP2, band interpolation and Boltzmann transport, 2 runs (3 atoms, 6 bands): 4 s (56 irreducible k-points) and 4 s (120 irreducible k-points) on 4 vCPUs (AMD EPYC).", "Together these used 4.7 vCPU-minutes."]}}